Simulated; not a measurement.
{"formula": "Ni14RuIr", "space_group": "Amm2", "property": "magnetocrystalline anisotropy and orbital moments", "method": {"name": "r²SCAN with spin–orbit coupling, in the projected form, by second variation, summed by tetrahedra, without the spins' canting", "program": "dft", "known_error": "On 20 ferromagnetic metals in our tests, given their measured structures and orders, it had the measured easy direction for 16 and the anisotropy constant within a factor of two for 10, but another order can reverse its sign. r²SCAN has no unique form for spins that can tilt. On 60 random magnets with small cells, in the DFT code but with smearing, older PAW data and coarser k-meshes, the spin–orbit part in its multicollinear form, which we trust less, differed from the projected form's by a median of 21%, and had the other sign for 6."}, "notes": ["With so heavy an element, second variation can be a third off a self-consistent result.", "The anisotropy is for 0 K, and includes the dipolar energy. We haven't tested the orbital moments against measurements.", "An element's sites are numbered as they come in the structure.", "The remaining notes are on the crystal's structure and ground state.", "The magnetic orders were compared without spin–orbit coupling, which is strong on Ru, and can change which is lowest.", "r²SCAN can give a metal moments that are too large, or that the real one lacks, and can choose the wrong order."], "caution": "Some of these results are doubtful; see the notes after them.", "values": {"anisotropy_constant_MJ_per_m3": 0.027, "anisotropy_energy_meV_per_magnetic_atom": 0.002, "easy_axis": "c", "hard_axis": "b", "direction_is_clear_of_the_k_point_error": false, "spin_magnetisation_T": 0.73, "orbital_moments_μB": {"spins along c": {"Ni1": 0.061, "Ni2": 0.045, "Ni3": 0.054, "Ni4": 0.06, "Ni5": 0.052, "Ni6": 0.048, "Ni7": 0.041, "Ru": 0.045, "Ir": 0.008}, "spins along a": {"Ni1": 0.054, "Ni2": 0.047, "Ni3": 0.058, "Ni4": 0.062, "Ni5": 0.057, "Ni6": 0.026, "Ni7": 0.05, "Ru": 0.04, "Ir": 0.011}}}, "structure": {"cell": {"a": 8.167, "b": 5.018, "c": 8.665}, "sites": [["Ni", "2a", 0, 0, 0], ["Ni", "2a", 0, 0, 0.5002], ["Ni", "4c", 0.2458, 0, 0.1661], ["Ni", "4c", 0.2459, 0, 0.6654], ["Ni", "4d", 0, 0.25, 0.2498], ["Ni", "4e", 0.5, 0.2492, 0.0841], ["Ni", "8f", 0.2443, 0.249, 0.4174], ["Ru", "2b", 0.5, 0, 0.3357], ["Ir", "2b", 0.5, 0, 0.8354]], "relaxed_in": "r²SCAN", "starting_structure": "a calculated one from the Alexandria database"}, "ground_state": {"method": "r²SCAN", "program": "dft", "energy_above_hull_meV_per_atom": 58, "magnetic_order": "ferromagnetic"}, "notes_on_the_results": {"notes": ["Spin–orbit coupling is added to the collinear state by second variation. In r²SCAN the spin moments within atomic spheres are Ni1 0.76, Ni2 0.77, Ni3 0.89, Ni4 0.90, Ni5 0.84, Ni6 0.60, Ni7 0.74, Ru 0.67, Ir 0.35 μB. The magnetic atoms are taken to be those of Ni1, Ni2, Ni3, Ni4, Ni5, Ni6, Ni7 and Ru.", "The easiest direction comes out as c. Spins along a cost 0.0020 meV per magnetic atom more, and along b, the hardest, 0.0276. The barrier between the first two is K = 0.027 MJ/m³, to within about 0.101 from the k-points and how they are summed. K is too near its error, so which direction is easier isn't settled.", "In meV per magnetic atom, the energy along a less that along c is made of +0.0108 from spin–orbit coupling in second variation with smearing, −0.0090 from removing the smearing and +0.0002 from the dipolar fields between the atoms (without a sample's shape). Half the change in each element's spin–orbit energy is Ni −0.0030, Ru +0.0141, Ir −0.0004. That splits what two elements cause together equally between them, and would add up to the first part if second order were exact. The shares leave out what removing the smearing adds, so they are at best a rough guide to which element causes the anisotropy.", "Orbital moments are means over a site's atoms, projected on orthogonalised (Löwdin) atomic orbitals, in second variation, and positive where parallel to the atom's spin.", "The anisotropy field 2|K|/M would be 0.092 T and the hardness 0.25, but no field, magnetic hardness or energy product is given as a value, since K's sign isn't settled.", "The dipolar part is summed over the spin density of the run without spin–orbit coupling. It leaves out each atom's field on itself, taking an atom to be all the points that lie nearest to it.", "In its projected form, r²SCAN sees the spin density only along the direction that is being tested, so a tilt of the spins away from that direction has no exchange field. Symmetry lets the spins cant when they lie along some of these directions. The projected form leaves out the energy of that canting, which can exceed the whole anisotropy, and reverse its sign.", "The finest k-mesh has 6,912 points. The directions' energies are summed on it by tetrahedra, which have no smearing but converge more slowly with the k-mesh. The density, the spin and orbital moments and the elements' shares have a Gaussian smearing of 0.1 eV. The PAW data and the cutoff, of 627 eV, are the defaults of the DFT code."]}, "run_times": {"this_property": ["r²SCAN single point (16 atoms, 256 k-points, spin-polarised): 4.6 min on 8 vCPUs (Intel Xeon).", "NumPy and SciPy, dipolar sum over the spin density: 53 s on 8 vCPUs (Intel Xeon).", "r²SCAN single point with force-theorem magnetic anisotropy, continued from the converged state, 2 runs (16 atoms, 256 k-points, spin-polarised): 25 min (2,048-point k-mesh for the non-self-consistent bands) and 41 min (6,912-point k-mesh for the non-self-consistent bands) on 8 vCPUs (Intel Xeon).", "Together these used 9.5 vCPU-hours."]}}